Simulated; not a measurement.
{"formula": "ScNbRu2", "space_group": "Pmma", "property": "Mössbauer parameters", "of": {"nucleus": "99Ru"}, "method": {"name": "r²SCAN", "program": "dft", "known_error": "In our tests its isomer shifts missed 11 measured ones by 0.06 mm/s on average, of a range of 1.9."}, "notes": ["The parameters are for atoms at rest. Velocities are for the γ ray of 89.4 keV. The coupling is eQVzz, for the excited level's tabulated quadrupole moment Q of +231 mb (Stone, IAEA, INDC(NDS)-0833, 2021). A site's number counts its element's sites in the structure's order.", "The isomer shift is against Ru metal, from the density at the nucleus by a straight line that is fitted to the measured shifts of 11 sites. Four of those are complex ions, which we calculated in salts of our own choice. We haven't compared this nucleus's calculated couplings with measured ones.", "Where the asymmetry is near 1, the signs and Vzz's axis say little."], "structure": {"cell": {"a": 4.524, "b": 3.169, "c": 8.964}, "sites": [["Sc", "2e", 0.25, 0, 0.1223], ["Nb", "2e", 0.25, 0, 0.6289], ["Ru", "2f", 0.25, 0.5, 0.3837], ["Ru", "2f", 0.25, 0.5, 0.8631]], "relaxed_in": "r²SCAN", "starting_structure": "a calculated one from the Alexandria database"}, "values": {"sites": {"Ru1": {"isomer_shift_mm_per_s": -0.02, "quadrupole_coupling_mm_per_s": 0.21, "Vzz_1e21_V_per_m2": 2.72, "asymmetry": 0.57, "Vzz_axis": "along b"}, "Ru2": {"isomer_shift_mm_per_s": -0.04, "quadrupole_coupling_mm_per_s": -0.2, "Vzz_1e21_V_per_m2": -2.61, "asymmetry": 0.94, "Vzz_axis": "along b"}}, "mean_isomer_shift_mm_per_s": -0.03}, "ground_state": {"method": "r²SCAN", "program": "dft", "energy_above_hull_meV_per_atom": 25, "magnetic_order": "none"}, "notes_on_the_results": {"notes": ["By Löwdin's projections, Ru1's d orbitals hold 7.35 electrons, and dxy + dx²−y² − (dxz + dyz)/2 − dz² is +0.03, with z along the axis of Vzz; Ru2's d orbitals hold 7.47 electrons, and dxy + dx²−y² − (dxz + dyz)/2 − dz² is −0.01, with z along the axis of Vzz. These counts move charge from anions to cations, so they compare only between sites with like neighbours, and to about 0.03 electron. A positive imbalance makes Vzz more positive, but uneven p orbitals, which aren't counted, often outweigh it.", "The remaining notes are on the crystal's structure and ground state.", "The crystal lies 25 meV per atom above another structure of this formula, one from the Materials Project in space group Fm-3m."]}, "run_times": {"this_property": ["r²SCAN single point with electric field gradients, 2 runs (8 atoms): 17 s (3,080 k-points) and 17 s (1,400 k-points) on 16 vCPUs (Intel Xeon).", "r²SCAN single point (8 atoms, 704 k-points): 50 s on 4 vCPUs (Intel Xeon).", "Together these used 12 vCPU-minutes."]}}